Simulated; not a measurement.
{"formula": "Sr8PdCu2", "space_group": "C2/m", "property": "electric field gradients and quadrupole couplings", "method": {"name": "r²SCAN+rVV10", "program": "our DFT code", "known_error": "In our tests on 74 crystals, 83 quadrupole couplings of various elements lay typically 10% from the measured ones, and within 25% four times in five, though small ones can be far off."}, "notes": ["The gradients are for atoms at rest. Vzz is the tensor's principal value of largest size. A coupling is the size of eQVzz/h, for the isotope's tabulated quadrupole moment Q (Stone, IAEA, INDC(NDS)-0833, 2021). A site's number counts its element's sites in the structure's order.", "The gradient at Pd is what is left of large parts that cancel. In our repeats of gradients over 0.3 × 10²¹ V/m² that passed our other checks, our DFT code's and VASP's sizes differed by over a quarter at 3 of 36 sites of Pd and 12 of 55 of Pt."], "caution": "Some of these results are doubtful; see the notes after them.", "values": {"sites": {"Sr1": {"Vzz_1e21_V_per_m2": -2.07, "asymmetry": 0.86, "isotope": "87Sr", "quadrupole_coupling_size_MHz": 15.3, "highest_NQR_line_MHz": 2.38}, "Sr2": {"Vzz_1e21_V_per_m2": 2.43, "asymmetry": 0.81, "isotope": "87Sr", "quadrupole_coupling_size_MHz": 17.9, "highest_NQR_line_MHz": 2.83}, "Sr3": {"Vzz_1e21_V_per_m2": 3.23, "asymmetry": 0.53, "isotope": "87Sr", "quadrupole_coupling_size_MHz": 23.8, "highest_NQR_line_MHz": 3.87}, "Pd": {"Vzz_1e21_V_per_m2": -2.43, "asymmetry": 0.63, "isotope": "105Pd", "quadrupole_coupling_size_MHz": 38.7, "highest_NQR_line_MHz": 10.9}, "Cu": {"Vzz_1e21_V_per_m2": 2.73, "asymmetry": 0.99, "isotope": "63Cu", "quadrupole_coupling_size_MHz": 14.5, "highest_NQR_line_MHz": 8.37}}}, "structure": {"cell": {"a": 14.277, "b": 8.141, "c": 8.098, "beta": 89.87}, "sites": [["Sr", "4i", 0.2011, 0, 0.8808], ["Sr", "4i", 0.2852, 0, 0.3929], ["Sr", "8j", 0.0381, 0.2488, 0.2553], ["Pd", "2a", 0, 0, 0], ["Cu", "4i", 0.0816, 0, 0.5419]], "relaxed_in": "r²SCAN+rVV10", "starting_structure": "a calculated one from the Alexandria database"}, "ground_state": {"method": "r²SCAN+rVV10", "program": "our DFT code", "energy_above_hull_meV_per_atom": 87, "magnetic_order": "none"}, "notes_on_the_results": {"notes": ["By Löwdin's projections, Cu's d orbitals hold 9.79 electrons, and dxy + dx²−y² − (dxz + dyz)/2 − dz² is 0.00, with z along the axis of Vzz. These counts move charge from anions to cations, so they compare only between sites with like neighbours, and to about 0.03 electron. A positive imbalance makes Vzz more positive, but uneven p orbitals, which aren't counted, often outweigh it.", "At Sr1, Sr2, Sr3 and Pd, a coarser mesh of k-points may change the gradient by up to a quarter, or by 0.04 × 10²¹ V/m² where it is small.", "Where the asymmetry is near 1, Vzz's sign and axis say little."]}, "run_times": {"this_property": ["Our DFT code, r²SCAN+rVV10 single point with electric field gradients, 2 runs (11 atoms): 19 s (200 k-points) and 32 s (432 k-points) on 16 vCPUs (AMD EPYC).", "Our DFT code, r²SCAN+rVV10 single point (11 atoms, 200 k-points): 29 s on 16 vCPUs (AMD EPYC).", "Together these used 21 vCPU-minutes."]}}